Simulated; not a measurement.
{"formula": "Rb3(O2)F5", "space_group": "Cc", "property": "refractive index and optical absorption", "method": {"name": "r²SCAN by independent particles, moved to HSE06's gap, without excitons, local fields, phonons or spin–orbit coupling", "program": "dft", "known_error": "We have no test on magnets, and in our tests on 54 other crystals with direct gaps over 1.2 eV, it missed the refractive index measured below the gap by 3% on average."}, "notes": ["The onsets share the error of HSE06's gap. We have no test on such magnets, and in our tests on 44 magnetic insulators of 3d metals HSE06 missed the measured gap by 0.7 eV on average.", "Coordinates of k are in the reciprocal axes of the conventional cell.", "The remaining notes are on the crystal's structure and ground state.", "Where the moments lie on non-metals, the gap in r²SCAN can be far narrower than a hybrid functional's.", "r²SCAN can choose the wrong magnetic order, or give one to a crystal that really has none."], "caution": "Some of these results are doubtful; see the notes after them.", "values": {"refractive_index_at_long_wavelengths": 1.43, "electronic_permittivity": 2.04, "refractive_index_at_589_nm": 1.46, "refractive_index_at_589_nm_by_polarisation": {"at 14° from c": 1.38, "at 32° from a": 1.41, "along b": 1.58}, "birefringence_at_long_wavelengths": 0.163, "birefringence_at_589_nm": 0.2, "abbe_number": 12, "onset_of_direct_absorption_at_1_per_μm_eV": 2.91, "onset_above_band_gap_eV": 0.0, "onset_of_direct_absorption_at_10_per_μm_eV": 2.98, "direct_absorption_at_589_nm_per_μm": 0, "efficiency_of_an_ideal_solar_cell_0.5_μm_thick_by_direct_absorption_percent": 2.9}, "structure": {"cell": {"a": 11.736, "b": 10.892, "c": 7.394, "beta": 107.79}, "sites": [["Rb", "4a", 0, 0.0396, 0], ["Rb", "4a", 0.144, 0.4056, 0.7978], ["Rb", "4a", 0.3533, 0.0997, 0.6939], ["O", "4a", 0.2839, 0.2339, 0.2021], ["O", "4a", 0.3578, 0.195, 0.1341], ["F", "4a", 0.122, 0.1469, 0.7612], ["F", "4a", 0.1858, 0.0175, 0.3451], ["F", "4a", 0.3143, 0.4789, 0.1537], ["F", "4a", 0.3754, 0.3556, 0.7363], ["F", "4a", 0.4977, 0.0211, 0.4944]], "relaxed_in": "r²SCAN", "starting_structure": "a calculated one from the Alexandria database"}, "ground_state": {"method": "r²SCAN", "program": "dft", "energy_above_hull_meV_per_atom": 47, "magnetic_order": "antiferromagnetic", "kind_of_order_is_decided_in_this_method": false}, "notes_on_the_results": {"notes": ["Every transition is moved up by 1.78 eV, which makes the least direct gap 2.91 eV, as in HSE06. That is also its band gap.", "The transition across r²SCAN's least direct gap, at the zone-boundary point k = (0.5, 0.5, 0), is weak: its Kane energy 2|p|²/m is 0.01 eV, as a mean over polarisations. Several states lie at each end, and the Kane energy is summed over those at one end. The first transition at that point whose mean Kane energy is 1 eV or more lies 2.54 eV higher. But absorption is strong just above that gap, so the transition across the least direct gap doesn't describe the edge.", "The polarisations' onsets lie close together: their spread, from where one reaches 1 per μm to where all do, is 0.01 eV.", "Up to 10 eV, the mean ε₂, smoothed by 0.1 eV, has 6 peaks, of which the lowest in energy and the most prominent are 0.49 at 3.0 eV, 0.89 at 3.8 eV, 5.7 at 5.4 eV and 1.7 at 9.6 eV.", "Sunlight (AM1.5G) offers 2.4 mA/cm² above the band gap of 2.91 eV, of which a film 500 nm thick on a mirror, with no reflection at its front, absorbs 1.2. With only the radiative loss of a perfect absorber with that gap, a film's efficiency would be 2.9%. That is as uncertain as the absorption near the edge.", "The shift exceeds the gap that it corrects, so the strength of the absorption near the edge is uncertain. Where that absorption is strong, the index is uncertain too, even at long wavelengths. In a magnet one shift for all transitions is crude, and those within an ion's own shell, which colour many such crystals, are missing. Local fields, which are strong in a molecule or a molecular ion, would lower the index most along its bonds, and can halve the birefringence.", "The remaining notes are on the crystal's structure and ground state.", "The crystal's relaxation began in space group C2/c with 20 atoms in the primitive cell, and didn't keep that symmetry.", "The magnetic order is undecided, since the lowest states are too close to rank with confidence.", "The gap depends on the order: in r²SCAN and on the same k-points, another state, with a net moment of 2.0 μB per formula unit, has a gap that is 0.06 eV wider."]}, "run_times": {"this_property": ["HSE06 single point with band energies (20 atoms, 18 k-points, bands at 5 k-points, spin-polarised): 62 s on 16 vCPUs (Intel Xeon).", "r²SCAN single point with independent-particle optics (20 atoms, 96 k-points, 24-point k-mesh for the optics, 158 bands, k·p interpolation between the k-points, spin-polarised): 2.1 min on 16 vCPUs (Intel Xeon).", "r²SCAN single point with independent-particle optics (20 atoms, 96 k-points, 1 k-point for the optics, 29 empty bands, spin-polarised): 2.4 min on 16 vCPUs (Intel Xeon).", "Together these used 88 vCPU-minutes."]}}